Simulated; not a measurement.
{"film": "amorphous InGaZnO₄", "defect": "one added H", "method": "Plane-wave PAW DFT in VASP 6.6.1, with the potentials In_d, Ga_d_GW, Zn, O and H, at 450 eV, in a periodic amorphous cell of about 72 metal atoms, made self-consistent at the one k-point (¼, ¼, ¼). Each run begins with a rough one in PBEsol, which in a charged cell gives a BRMIX warning, as it starts from neutral atoms. Every run is a single point at a structure that r²SCAN relaxed in our DFT code, in a cell that a learned potential had quenched. A defect's structure is a minimum from a search about one site. It needn't be the lowest there, nor its charge the stable one. The cell has one defect for about 100 O, and a uniform background cancels any charge. Its O are matched to the perfect film's by the least movement, which also names any vacant site, and a distance from the defect is from the nearest of that site and its H. r²SCAN and LAK are meta-GGAs, and HSE06 is a screened hybrid. A hyperfine coupling, as ESR or ENDOR sees it, is between the cell's one unpaired electron and a nucleus, with the atoms at rest, scalar relativity and no spin–orbit coupling. It has an isotropic (Fermi contact) part and a dipolar one, and its principal values include both. The core's polarisation is included for O, and left out for the metals. The nuclear g-factors are 5.586 for ¹H, −0.758 for ¹⁷O, 1.231 for ¹¹⁵In, 1.344 for ⁶⁹Ga and 0.350 for ⁶⁷Zn, from PySCF's table. An atom's spin is that within its own sphere, so the atoms' spins add up to less than one, and H's small sphere holds only about 37% of a neutral H atom's. The spread is the share of the atoms over which the spin lies, by the participation ratio of their spins' sizes. The pattern's standard deviation is that in field of all the ESR lines together, resolved splittings included, from the couplings of all the cell's In, Ga and H, taken as those isotopes, over all directions, at a g of 2 and in a much greater field. It isn't one line's width, and where one nucleus gives most of it, ESR may see separate lines. In, Ga and Zn count as bonded to O within 2.65, 2.35 and 2.5 Å, and to H within 2.45, 2.2 and 2.25, and H to O within 1.3. Sites with no such form, which can be most of them, give no value. Two sites that lead to one form count once, and a quantity is over those that have it in all its methods.", "film's_making": "The film is modelled by 8 cubic, periodic and stoichiometric cells of 168 atoms, with no surface and no hydrogen of their own. A learned potential cooled each from a melt, at 10 K/ps from 1,900 to 700 K, at no pressure. r²SCAN relaxed the cells to zero pressure, though a cube keeps a shear stress of about 1 GPa, and aged them: it put a vacancy (neutral, and +2) or a proton at each O, or a hydride beside each metal atom, relaxed, undid that and relaxed again, and kept any form that was over 0.04 eV lower with no O–O or metal–metal bond. A wider search can still find lower ones. A sputtered or ALD film isn't made so, and its structure may differ.", "known_errors": "Such a form is almost never the stable one, and many sites have none. Of about 2,100, 99% lay over the mean of the two neighbouring charges in HSE06, and a neutral H atom by 1.7 to 3.2 eV. In eight small radicals in r²SCAN, each element's largest principal values were on average within 3% of those of PySCF with all electrons. In another, whose spin lies in a p orbital of O, r²SCAN's isotropic part there was 50% too large, and HSE06's 4%. At a Zn with spin in its d shell, the core's term that is left out can exceed the isotropic coupling. In six defects' cells in r²SCAN, four k-points moved the largest isotropic coupling by at most 3%, though in three the gap closed, so a larger cell, which wasn't tried, might not hold the electron so. LAK's and HSE06's values are at r²SCAN's structure, and would differ at their own. No second code has repeated a film.", "lab_check": "Against the largest principal values at ten nuclei, of interstitial Zn in ZnSe, H in CaF₂, muonium in MgO and the radicals ZnH, GaO and InO, HSE06's median miss was 5%, with eight within 30%, which passes our bars of 15% and three quarters. r²SCAN's was 5%, and LAK's 6%. But the only Ga and In among them, in GaO and InO, were 46 and 68% too small in HSE06, 30 and 44% in r²SCAN, and 10 and 12% in LAK. We found no measured coupling of a vacancy, or in a film.", "summary_of": "Hyperfine couplings", "density_g/cm³": 5.84, "cells": 8, "the standard deviation of the whole ESR pattern at charge 0 (with a neutral H atom or a hole on O), in mT": {"values": 17, "how_many_of_those_are_of_a_form_that": {"relaxes to another structure in HSE06, and ionises": 9, "relaxes to another structure in HSE06": 2}, "mean": {"r²SCAN": 18.7, "LAK": 18.4, "HSE06": 21.0}, "standard_deviation": {"r²SCAN": 3.9, "LAK": 3.6, "HSE06": 4.7}, "most": {"r²SCAN": 25.8, "LAK": 24.4}}, "¹H's isotropic coupling at an H that isn't a hydroxyl's at charge 0 (with a neutral H atom or a hole on O), in MHz": {"values": 17, "how_many_of_those_are_of_a_form_that": {"relaxes to another structure in HSE06, and ionises": 9, "relaxes to another structure in HSE06": 2}, "mean": {"r²SCAN": 866, "LAK": 856, "HSE06": 952}, "standard_deviation": {"r²SCAN": 231, "LAK": 238, "HSE06": 190}, "most": {"r²SCAN": 1131, "LAK": 1131, "HSE06": 1172}, "mean_by_the_atom's_neighbours,_or_for_a_hydroxyl's_H_by_its_O's": {"InZn (4 values)": {"r²SCAN": 636, "LAK": 616, "HSE06": 764}, "Zn (9 values)": {"r²SCAN": 1038, "LAK": 1034, "HSE06": 1096}}}, "⁶⁷Zn's isotropic coupling at the metal with the most spin at charge 0 (with a neutral H atom or a hole on O), in MHz": {"values": 17, "how_many_of_those_are_of_a_form_that": {"relaxes to another structure in HSE06, and ionises": 9, "relaxes to another structure in HSE06": 2}, "mean": {"r²SCAN": -38, "LAK": -40, "HSE06": -37}, "standard_deviation": {"r²SCAN": 24, "LAK": 25, "HSE06": 25}, "least": {"HSE06": -71}, "most": {"r²SCAN": 11, "LAK": 6, "HSE06": 13}}}